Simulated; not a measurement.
{"formula": "Mn2FeTa6O18", "space_group": "C2/m", "property": "magnetic ground state among collinear orders", "method": {"name": "r²SCAN+U (U = 1.7 eV on Mn and 2.5 eV on Fe)", "program": "dft", "known_error": "On oxides and halides with a U in our tests, it told rightly whether a magnet has a net moment or is an antiferromagnet in 158 of 184, missed measured ordered moments by 0.3 μB on average, and gave an order to 10 of 11 that really have none. Its competing phases and elements may have used any of our builds. Put on one zero, their energies agreed within 0.13 meV per atom in nine of ten, but about one magnetic run in fifty ended in another state."}, "notes": ["The moments are spins alone, and a site's is that within a sphere whose radius is about 0.4 of its atom's shortest bond.", "A label such as Mn1 counts that element's sites, in the structure's order.", "The values with spin–orbit coupling rest on a further run, with no atom moved and the spins started along c. All the others leave it out.", "In our tests on oxides, the gap in r²SCAN with a U missed measured ones by 0.5 eV on average, and was about as often too wide as too narrow."], "caution": "Some of these results are doubtful; see the notes after them.", "values": {"magnetic_order": "antiferromagnetic", "kind_of_order_is_decided_in_this_method": true, "net_moment_μB_per_formula_unit": 0.0, "site_moments_μB": {"Mn1": [4.2, -4.2], "Mn2": [4.2, -4.2], "Mn3": [4.2, -4.2], "Fe": [3.48, -3.48]}, "with_spin_orbit": {"sizes_of_spin_moments_μB": {"Mn": 4.2, "Fe": 3.48}}, "without_it_on_the_same_k_points": {"sizes_of_spin_moments_μB": {"Mn": 4.2, "Fe": 3.48}}, "list_of_orders": [{"order": "the ground state's order (spins opposed in half of the Fe–Mn2 pairs at 4.77 Å, all of the Mn2–Mn3 pairs at 5.73 Å, none of the Mn1–Mn2 pairs at 5.74 Å, 2/5 of the Fe–Mn3 pairs at 5.74 Å and half of the Mn2–Mn3 pairs at 5.75 Å)", "energy_meV_per_magnetic_atom": -3.9}, {"order": "spins opposed in half of the Fe–Mn2 pairs at 4.77 Å, none of the Mn2–Mn3 pairs at 5.73 Å, all of the Mn1–Mn2 pairs at 5.74 Å, 3/5 of the Fe–Mn3 pairs at 5.74 Å and half of the Mn2–Mn3 pairs at 5.75 Å", "energy_meV_per_magnetic_atom": -3.9}, {"order": "spins opposed in half of the Fe–Mn2 pairs at 4.77 Å, all of the Mn2–Mn3 pairs at 5.73 Å, all of the Mn1–Mn2 pairs at 5.74 Å, 2/5 of the Fe–Mn3 pairs at 5.74 Å and half of the Mn2–Mn3 pairs at 5.75 Å", "energy_meV_per_magnetic_atom": -3.6}, {"order": "spins opposed in all of the Fe–Mn2 pairs at 4.77 Å, half of the Mn2–Mn3 pairs at 5.73 Å, all of the Mn1–Mn2 pairs at 5.74 Å, half of the Fe–Mn3 pairs at 5.74 Å and half of the Mn2–Mn3 pairs at 5.75 Å", "energy_meV_per_magnetic_atom": -1.5}, {"order": "Fe opposed to Mn (spins opposed in all of the Fe–Mn2 pairs at 4.77 Å, none of the Mn2–Mn3 pairs at 5.73 Å, none of the Mn1–Mn2 pairs at 5.74 Å, all of the Fe–Mn3 pairs at 5.74 Å and none of the Mn2–Mn3 pairs at 5.75 Å)", "energy_meV_per_magnetic_atom": -0.5}, {"order": "parallel spins", "energy_meV_per_magnetic_atom": 0}]}, "structure": {"cell": {"a": 19.752, "b": 6.767, "c": 11.472, "beta": 124.06}, "sites": [["Mn", "2a", 0, 0, 0], ["Mn", "2c", 0, 0, 0.5], ["Mn", "4i", 0.333, 0, 0.6666], ["Fe", "4i", 0.3338, 0, 0.1669], ["Ta", "4i", 0.1112, 0, 0.3888], ["Ta", "4i", 0.1112, 0, 0.8898], ["Ta", "4i", 0.2237, 0, 0.2765], ["Ta", "4i", 0.2228, 0, 0.7785], ["Ta", "4i", 0.4437, 0, 0.0564], ["Ta", "4i", 0.4441, 0, 0.5564], ["O", "4g", 0, 0.3156, 0], ["O", "4i", 0.0082, 0, 0.1983], ["O", "4i", 0.1056, 0, 0.7113], ["O", "4i", 0.1295, 0, 0.0775], ["O", "4i", 0.2038, 0, 0.59], ["O", "4i", 0.2305, 0, 0.9611], ["O", "4i", 0.3252, 0, 0.4686], ["O", "4i", 0.3417, 0, 0.8651], ["O", "4i", 0.4373, 0, 0.3745], ["O", "4i", 0.4626, 0, 0.7437], ["O", "8j", 0.0605, 0.2072, 0.4394], ["O", "8j", 0.1064, 0.2925, 0.8935], ["O", "8j", 0.1671, 0.1846, 0.3333], ["O", "8j", 0.2266, 0.2926, 0.7734]], "relaxed_in": "r²SCAN+U (U = 1.7 eV on Mn and 2.5 eV on Fe)", "starting_structure": "a calculated one from the Materials Project"}, "ground_state": {"method": "r²SCAN+U", "program": "dft", "energy_above_hull_meV_per_atom": 6}, "notes_on_the_results": {"notes": ["By their coarse meshes of k-points, the list's energies can be several meV off.", "Spins are opposed in half of the Fe–Mn2 pairs at 4.77 Å and in half of the Mn3–Mn3 pairs at 4.77 Å. The spins form alternating (110) layers, 2.1 Å apart.", "This is the lowest state found from 37 collinear starts. The list's distances and energies, per Mn or Fe atom, are from rougher runs with fewer k-points, on the structure relaxed from parallel spins. With the full k-points, and relaxed only where that promised a gain, this state lies 3.9 meV per Mn or Fe atom below parallel spins. Relaxing this order promised next to no gain, so its structure is the one to which the parallel start relaxed. The list leaves out further states, from −3.4 up.", "The electrons with a U may settle in several states, and this is the lowest that a search found in this cell."]}}